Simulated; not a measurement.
{"formula": "SrYAgTeSe2", "space_group": "Cmcm", "property": "relaxed structure and formation energy", "method": {"name": "r²SCAN+rVV10", "program": "dft"}, "notes": ["A learned potential took the relaxation's first steps, and DFT finished it. No distortion of lower symmetry was looked for, except any that an order of spins or orbitals brings, so the crystal may be unstable against one.", "The values with spin–orbit coupling rest on a further run, with no atom moved. All the others leave it out.", "The hull is built from a list of measured and predicted phases of these elements, in the same method. Most of those were relaxed by a learned potential and then loosely by DFT, which in a few left the potential's cell as it was.", "In our tests the cohesive energies of 22 transition metals missed by 0.4 eV per atom on average, and a compound carries its elements' errors in proportion.", "Our list of phases has no other structure of this formula, so none was compared.", "r²SCAN+rVV10 puts Cu's and Ag's filled d levels too high, so such a compound's gap is typically 0.6 to 1.1 eV too narrow, and can close.", "With spin–orbit coupling a gap in r²SCAN+rVV10 is usually too narrow, so it needn't be nearer the real one than the gap without."], "values": {"formation_energy_eV_per_atom": -1.614, "energy_above_hull_meV_per_atom": 77, "cohesive_energy_eV_per_atom": 4.51, "band_gap_eV": 1.35, "gap_is_direct": false, "least_direct_gap_eV": 1.39, "density_g_per_cm3": 5.69, "volume_Å3_per_atom": 27.73, "magnetic_order": "none", "formation_energy_with_spin_orbit_eV_per_atom": -1.611, "band_gap_with_spin_orbit_eV": 1.22, "least_direct_gap_with_spin_orbit_eV": 1.28, "dimensions_of_bonding": 3, "is_polar": false, "nearest_neighbours_Å": {"Ag–Se": 2.62, "Ag–Te": 2.75, "Y–Se": 2.91, "Sr–Se": 3.22}, "neighbours": {"Ag": "2 Se at 2.62 Å, 2 Te at 2.75 Å, 2 Sr at 3.50 Å and 4 Y at 3.51 Å [AgSe₂Te₂ tetrahedron, angles 99 to 113°]", "Sr": "6 Se (4 at 3.22 and 2 at 4.04 Å), 2 Te at 3.28 Å and 2 Ag at 3.50 Å", "Y": "4 Se at 2.91 Å, 2 Te at 3.14 Å and 4 Ag at 3.51 Å [YSe₄Te₂ octahedron, angles 85 to 95°]", "Te": "2 Ag at 2.75 Å (99° apart), 2 Y at 3.14 Å and 2 Sr at 3.28 Å", "Se": "1 Ag at 2.62 Å, 2 Y at 2.91 Å and 3 Sr (2 at 3.22 and 1 at 4.04 Å)"}, "lowest_mixture_of_other_formulas": [{"formula": "SrY2Se4", "space_group": "Pnma", "share_of_atoms": 0.583, "formation_energy_eV_per_atom": -2.282, "structure_is_from": "the Materials Project"}, {"formula": "Ag2Te", "space_group": "P2_1/c", "share_of_atoms": 0.25, "formation_energy_eV_per_atom": -0.081, "structure_is_from": "the Materials Project"}, {"formula": "SrTe", "space_group": "Fm-3m", "share_of_atoms": 0.167, "formation_energy_eV_per_atom": -2.04, "structure_is_from": "the Materials Project"}], "energy_above_that_mixture_meV_per_atom": 77}, "structure": {"cell": {"a": 4.195, "b": 14.216, "c": 11.158}, "sites": [["Ag", "4c", 0, 0.4761, 0.25], ["Sr", "4c", 0, 0.7788, 0.25], ["Y", "4a", 0, 0, 0], ["Te", "4c", 0, 0.1014, 0.25], ["Se", "8f", 0, 0.3667, 0.0613]], "relaxed_in": "r²SCAN+rVV10", "before_relaxation": {"source": "a calculated one from the Open Quantum Materials Database", "space_group": "Cmcm", "cell": {"a": 4.171, "b": 14.605, "c": 11.032}, "sites": [["Ag", "4c", 0, 0.4782, 0.25], ["Sr", "4c", 0, 0.7807, 0.25], ["Y", "4a", 0, 0, 0], ["Te", "4c", 0, 0.1037, 0.25], ["Se", "8f", 0, 0.3679, 0.0606]]}}, "notes_on_the_results": {"notes": ["Through its 2 Te and 2 Se, Ag shares edges with 3 Sr and 4 Y, and corners with 2 Ag (Ag–Te–Ag 99°) and 4 Sr. Through its 2 Te and 6 Se, Sr shares faces with 2 Sr, edges with 3 Ag, 4 Sr and 6 Y, and corners with 4 Ag and 4 Y. Through its 2 Te and 4 Se, Y shares edges with 4 Ag, 6 Sr and 2 Y, and corners with 4 Sr and 2 Y (Y–Te–Y 125°).", "The formation energy is relative to fcc Ag, fcc Sr (ferromagnetic in r²SCAN+rVV10, unlike the real metal; the moments lower that metal by about 8 meV per Sr atom), hcp Y (ferromagnetic in r²SCAN+rVV10, unlike the real metal; the moments lower that metal by about 40 meV per Y atom), trigonal Te and trigonal Se.", "No moments survive from a start with parallel spins.", "The band gap is indirect, from Γ to the zone-boundary point k = (0, 1, 0). The least direct gap lies at the zone-boundary point k = (0, 1, 0). Here k is in the reciprocal axes of the conventional cell."], "on_the_method": {"known_error": "On compounds with a large volume per atom in our tests, it missed measured formation enthalpies by 0.06 eV per atom and volumes by 1.7% on average. Its competing phases and elements may have used any of our builds. Put on one zero, their energies agreed within 0.13 meV per atom in nine of ten, but about one magnetic run in fifty ended in another state."}}, "run_times": {"relaxation_and_ground_state": ["The learned potential PET-MAD, first guess at the structure, which DFT may not use (12 atoms): 15 s on 4 vCPUs (AMD EPYC).", "r²SCAN+rVV10 single point, 3 runs (12 atoms): from 13 s (24 k-points) to 27 s (108 k-points) on 4 vCPUs (AMD EPYC), summing to 62 s.", "r²SCAN+rVV10 relaxation (12 atoms, 24 k-points, 6 steps): 25 s on 4 vCPUs (AMD EPYC).", "r²SCAN+rVV10 single point with band energies (12 atoms, 24 k-points, bands at 53 k-points): 16 s on 16 vCPUs (AMD EPYC).", "r²SCAN+rVV10 single point with band energies (12 atoms, 24 k-points, bands at 8 k-points): 16 s on 4 vCPUs (AMD EPYC).", "r²SCAN+rVV10+SOC single point with band energies, 2 runs (12 atoms, 24 k-points): 8 s (bands at 8 k-points) and 16 s (with a search for the band edges over many further k-points) on 16 vCPUs (AMD EPYC).", "Together these used 19 vCPU-minutes."]}}